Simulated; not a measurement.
{"formula": "CuHg2AlTe4", "space_group": "Pmn2_1", "property": "dielectric response", "method": {"name": "r²SCAN perturbation theory for the field, and r²SCAN+rVV10 finite displacements for the vibrations, at 0 K", "program": "dft"}, "notes": ["In our tests on crystals that have gaps under 1.5 eV and no Pb or Bi, the electronic permittivity was up to 40% off.", "Our six compounds of Cu had electronic permittivities 15 to 38% too high.", "The indices and the reflectance, at normal incidence, hold well below the gap and above the vibrations, and the polarisability is by Clausius and Mossotti's relation. A single permittivity is a mean over directions, and the single index and the reflectance follow from the mean electronic permittivity. The principal indices are listed lowest first, and the birefringence is their spread.", "Tensors have x along a and y in the plane of a and b, and a Born tensor is that of the atom at its site's listed position, with a row for each direction of the field. An element's sites are numbered in the structure's order.", "The listed frequencies are harmonic, at Γ and transverse, with each degenerate set given once. Stability away from Γ wasn't calculated.", "The static permittivity is for a cell that keeps its shape, so it leaves out any part from a piezoelectric strain.", "The remaining notes are on the crystal's structure and ground state.", "The ground state's two gaps alone don't show whether spin–orbit coupling has inverted the bands.", "r²SCAN+rVV10 puts Cu's and Ag's filled d levels too high, so such a compound's gap is typically 0.6 to 1.1 eV too narrow, and can close.", "With spin–orbit coupling a gap in r²SCAN+rVV10 is usually too narrow, unless the bands are inverted, so it needn't be nearer the real one than the gap without."], "caution": "Some of these results are doubtful; see the notes after them.", "values": {"static_permittivity": 15.4, "electronic_permittivity": 10.7, "ionic_permittivity": 4.71, "refractive_index": 3.27, "principal_refractive_indices": [3.214, 3.29, 3.297], "birefringence": 0.083, "reflectance_below_the_gap": 0.282, "electronic_polarisability_Å3_per_formula_unit": 44.6, "static_permittivity_tensor": [[16.1, 0, 0], [0, 14.3, 0], [0, 0, 15.8]], "electronic_permittivity_tensor": [[10.3, 0, 0], [0, 10.9, 0], [0, 0, 10.8]], "born_charges_e": [{"site": "Cu", "mean": 0.8, "tensor": [[0.82, 0, 0], [0, 0.68, -0.05], [0, -0.01, 0.89]]}, {"site": "Hg", "mean": 2.67, "tensor": [[2.57, 0.01, -0.06], [0.03, 2.66, -0.14], [0.03, 0.13, 2.78]]}, {"site": "Al", "mean": 2.38, "tensor": [[2.24, 0, 0], [0, 2.39, 0.3], [0, -0.36, 2.52]]}, {"site": "Te1", "mean": -2.18, "tensor": [[-2.19, 0, 0], [0, -2.77, -0.11], [0, -0.03, -1.58]]}, {"site": "Te2", "mean": -2.2, "tensor": [[-2.34, 0, 0], [0, -1.43, -0.38], [0, -0.13, -2.85]]}, {"site": "Te3", "mean": -2.06, "tensor": [[-1.83, 0.47, 0.31], [0.6, -2.09, 0], [0.45, 0.1, -2.27]]}], "infrared_active_frequencies_cm-1": [23, 30, 32, 40, 42, 44, 46, 52, 63, 68, 89, 101, 110, 112, 115, 117, 121, 124, 127, 129, 132, 138, 140, 148, 149, 154, 159, 160, 168, 169, 289, 292, 301, 301, 313], "permittivity_that_each_adds": [0.15, 0.85, 0.12, 0.02, 0.05, 0.12, 0.0, 0.54, 0.0, 0.0, 0.48, 0.09, 0.15, 0.25, 0.16, 0.05, 0.12, 0.27, 0.08, 0.2, 0.02, 0.12, 0.12, 0.03, 0.0, 0.02, 0.03, 0.0, 0.04, 0.0, 0.08, 0.16, 0.18, 0.16, 0.05], "other_optical_frequencies_cm-1": [20, 29, 35, 40, 97, 118, 132, 143, 155, 305], "highest_polar_longitudinal_frequency_cm-1": 316}, "structure": {"cell": {"a": 8.758, "b": 7.67, "c": 7.291}, "sites": [["Cu", "2a", 0, 0.1577, 0], ["Hg", "4b", 0.2475, 0.3282, 0.4918], ["Al", "2a", 0, 0.8324, 0.4999], ["Te", "2a", 0, 0.1446, 0.6475], ["Te", "2a", 0, 0.8524, 0.1398], ["Te", "4b", 0.244, 0.3191, 0.1053]], "relaxed_in": "r²SCAN+rVV10", "starting_structure": "a calculated one from the Alexandria database"}, "ground_state": {"method": "r²SCAN+rVV10", "program": "dft", "energy_above_hull_meV_per_atom": 7, "magnetic_order": "none"}, "notes_on_the_results": {"notes": ["The least direct gap is only 0.52 eV in r²SCAN, whose gaps are usually too narrow, so the electronic permittivity and the figures that follow from it may be too large. In our tests r²SCAN's ε∞ was 7% above measurement in GaAs, but 29% in Cu₂O, whose band edge has d states.", "Of the 4.71 that the ions add to the mean permittivity, 0.85 comes from the vibration at 30 cm⁻¹ (kinetic energy 46% Hg, 38% Te and 13% Cu), 0.54 from that at 52 cm⁻¹ (46% Te, 36% Hg and 11% Cu) and 0.48 from that at 89 cm⁻¹ (52% Hg, 34% Te and 13% Cu). The lowest vibration that adds 0.1 or more is at 23 cm⁻¹ (62% Hg and 33% Te), and adds 0.15. The polar vibrations' mean frequency, weighted by what each adds and taken over inverse squares, is 51 cm⁻¹.", "The lowest optical vibration's kinetic energy is 74% Hg and 26% Te, and the highest one's 89% Al and 11% Te.", "The lowest vibration at Γ, at 20 cm⁻¹, is too near zero to tell whether the crystal would distort.", "Spin–orbit coupling may invert the bands, and these values, which leave it out, could then be far off."], "on_the_method": {"known_error": "In our tests against measurements, in r²SCAN, electronic permittivities over 5, in transition metals' compounds, were typically 16% too high (12 crystals), and static ones under 20 in those compounds were 13% off (10, mostly measured at room temperature)."}}, "run_times": {"this_property": ["r²SCAN+rVV10 finite-difference Γ-point phonons with their ground state (16 atoms, 96 k-points): 8.4 min on 16 vCPUs (AMD EPYC).", "r²SCAN DFPT permittivity and Born charges with their ground state (16 atoms, 96 k-points, further k-points of its own for the field's response): 2.9 min on 16 vCPUs (AMD EPYC).", "Together these used 3.0 vCPU-hours."]}}